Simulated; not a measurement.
{"subject": "Diffusion of one Al adatom on bare TiN(100)", "series": ["Adatoms on bare TiN(100), in which the adatom changes", "Al adatoms on bare faces of compounds and semiconductors, in which the substrate changes"], "substrate": "The cell has Ti₃₆N₃₆ and one adatom, in 8.96 × 8.96 Å at 90°, and is 21.9 Å high. The slab was cut from the bulk crystal, with 4 atomic layers. The lowest 2 are held at the bulk's places. Its lattice constants are r²SCAN+rVV10's. The clean slab was relaxed in each semilocal method, also from one random shake, which found nothing lower by over 0.02 eV.", "method": {"r²SCAN+rVV10": "Plane-wave PAW in the DFT code, with a cutoff of 510 eV (the middle of a smooth one), 4 × 4 k-points shifted off Γ, Gaussian smearing of 0.15 eV extrapolated to zero, and a dipole correction. Sites and saddles were run without spin, unless a test of each found a lower magnetic state. Each site and saddle is converged to 0.03 eV/Å on DFT's own forces, and each saddle's DFT curvature along its path is negative or nearly zero, unless a doubt says otherwise. Forces had an SCF tolerance of 1e-6 eV an atom, which is looser than the default. Each energy had the default, and the program's search for lower electronic states.", "rev-vdW-DF2": "Converged in the same way in the same cell, with a cutoff of 510 eV. Its points began at r²SCAN+rVV10's, and it had no search of its own for other sites or paths.", "RPBE": "Converged in the same way in the same cell, with a cutoff of 510 eV. Its points began at r²SCAN+rVV10's, and it had no search of its own for other sites or paths.", "search": "The learned potential PET-MAD-S v1.6.0, corrected to this case's 11 r²SCAN+rVV10 points, proposed the structures. From 6 unlike places it found 1 site and traced 1 path between sites. Exchange with the surface's atoms isn't covered. Every energy here is DFT's, but which sites a saddle joins, and the stability of each point in other directions, rest on that corrected potential.", "left_out": "The energies have no zero-point or thermal part, and no spin–orbit coupling. The cell is neutral, and the surface has no defects but those named."}, "known_errors": ["Against 87 measured barriers on flat faces, mostly of metals, r²SCAN+rVV10's median error is 26% (0.08 eV), more often too high than too low, which misses our mark of 20%. Between cases that share an adatom or a substrate and differ by over 0.1 eV, it has the right order in 169 of 186 pairs, with a mean error of 47% of the mean difference. The measurements have errors too, and those of different laboratories sometimes differ severalfold. Only 9 of them aren't on metals (Ge(001), Si(001), TiO2(110), graphene), and there the median error is 31% (0.09 eV), or 26% in PBEsol.", "Against 26 measured adsorption energies of metal atoms, nearly all on metals, r²SCAN+rVV10's median error is 26% (0.53 eV; always guessing the measured median gives 15%), and it binds too strongly in 21. That misses our mark of 10%.", "A harder search from other starts, begun on another potential, was made for 19 random cases of this sort (4 slower ones, on the less symmetric faces above all, had not ended, and may do worse). It changed 1 of 18 barriers by over 0.03 eV (+0.12 eV), and 3 more had a value in only one of the searches. Rearranged structures are only met by chance, and it met one over 0.1 eV below the usual search's lowest in 4 of those cases. In one its lowest site was 0.1 eV (3%) lower.", "Thicker or wider slabs of this sort weren't tried with an adatom."], "meanings": "An adsorption energy is from the clean slab and the free atom, and is negative where the atom binds. A barrier for hopping is the highest saddle on the lowest route that was found from the adatom's lowest site to a copy of it, less that site's energy. A structure counts as rearranged, and not as a site, if an atom of the slab has left its place, or if the adatom lies over 2 Å below where it would touch the slab from above (by covalent radii).", "doubts": ["Some of these results are doubtful; see the notes after them."], "energies_eV": {"barrier for hopping, in the easiest direction": {"r²SCAN+rVV10": 0.675, "rev-vdW-DF2": 0.555, "RPBE": 0.524}, "adsorption energy": {"r²SCAN+rVV10": -2.846, "rev-vdW-DF2": -2.61, "RPBE": -2.097}}, "agreement_between_methods": ["The barrier for hopping spans 0.151 eV among these 3 methods, or 26% of their mean size.", "The adsorption energy spans 0.749 eV among these 3 methods, or 30% of their mean size.", "They agree on the sign of each energy that more than one of them gives."], "rates_per_second": {"about": "At 25, 100, 250 and 400 °C, for crossing one copy of that saddle from the site that its barrier counts from, by transition-state theory with no tunnelling or recrossing. Every method takes r²SCAN+rVV10's prefactors, which treat the adatom alone, on a held slab, as a quantum harmonic oscillator. The prefactors haven't been checked against measurements, and an error of 0.1 eV in a barrier changes a rate 49-fold at 25 °C and 5.6-fold at 400 °C.", "hopping, in the easiest direction": {"prefactor": "4.1e12, 4.0e12, 4.0e12, 4.0e12 (from vibrations of 4.5, 4.5 and 10.5 THz at the site, and 7.3 and 7.5 THz across the saddle)", "r²SCAN+rVV10": "1.6e1, 3.1e3, 1.3e6, 3.5e7", "rev-vdW-DF2": "1.7e3, 1.3e5, 1.8e7, 2.8e8", "RPBE": "5.7e3, 3.4e5, 3.6e7, 4.7e8", "fastest_over_slowest": "3.6e2, 1.1e2, 28, 14"}}, "routes_in_r²SCAN+rVV10": {"barrier for hopping, in the easiest direction": "Routes of this height span the whole plane. On the corrected potential one of them has 1 move, of 3.0 Å, and advances by (0.0, 3.0) Å."}, "sites_and_saddles_in_r²SCAN+rVV10": {"lowest site": {"nearest_neighbours_A": "1 N at 1.91, 4 Ti at 2.91", "height_over_the_clean_slab's_outermost_atom_A": 1.85, "most_displaced_atom_of_the_slab": "Ti, by 0.09 Å", "adatom's_Bader_charge_e": 0.41, "adatom's_Hirshfeld_moment_muB": 0.0, "change_in_the_work_function_eV": 0.94, "atoms_around_the_adatom_A": "Al 0.00 0.00 0.00; N 0.00 0.00 -1.91; Ti -1.53 -1.53 -1.94; Ti -1.53 1.53 -1.94; Ti 1.53 1.53 -1.94; Ti 1.53 -1.53 -1.94; N -3.01 0.00 -1.88; N 0.00 -3.01 -1.88; N 0.00 3.01 -1.88; N 3.01 0.00 -1.88; Ti 0.00 0.00 -3.92"}, "saddle of the hop": {"energy_over_the_lowest_site_eV": 0.675, "nearest_neighbours_A": "1 N at 2.32, 1 N at 2.33, 2 Ti at 2.58", "height_over_the_clean_slab's_outermost_atom_A": 1.87, "most_displaced_atom_of_the_slab": "Ti, by 0.14 Å", "adatom's_Bader_charge_e": 0.43, "adatom's_Hirshfeld_moment_muB": 0.0, "change_in_the_work_function_eV": 0.79, "adatom's_rough_share_of_the_motion_along_the_path": 0.95, "atoms_around_the_adatom_A": "Al 0.00 0.00 0.00; N -1.46 0.00 -1.81; N 1.46 0.00 -1.81; Ti 0.00 -1.63 -2.00; Ti 0.00 1.63 -2.00; N -1.50 -3.01 -1.89; N -1.50 3.01 -1.89; N 1.50 3.01 -1.89; N 1.50 -3.01 -1.89; Ti -2.99 -1.50 -2.00; Ti -2.99 1.50 -2.00; Ti 2.99 1.50 -2.00; Ti 2.99 -1.50 -2.00"}}, "clean_surface": {"work_function_eV": {"r²SCAN+rVV10": 2.79, "rev-vdW-DF2": 3.18, "RPBE": 2.71}, "top_layer's_d_band_centre_from_the_Fermi_level_eV": {"r²SCAN+rVV10": {"Ti": 0.83}}}, "free_atom": {"moment_muB": {"r²SCAN+rVV10": 1.0, "rev-vdW-DF2": 1.0, "RPBE": 1.0}}, "notes_on_the_results": {"doubts": ["For the clean slab, the program warned in r²SCAN+rVV10 that it couldn't rule out a lower magnetic state.", "For the lowest site and saddle of the hop, the program warned in RPBE that some electron density remains in the middle of the vacuum."]}, "run_times": ["r²SCAN+rVV10 relaxation of a clean slab (72 atoms): 568 s on 16 vCPUs (AMD EPYC).", "search for sites and paths on the learned potential PET-MAD-S v1.6.0 (73 atoms): 65 s on 8 vCPUs (AMD EPYC).", "r²SCAN+rVV10 single points that steer the search in the DFT code, 2 runs (73 atoms): 62 to 494 s each on 16 vCPUs (Intel Xeon, Intel Xeon 6975P-C).", "search for sites and paths on the learned potential PET-MAD-S v1.6.0, corrected to the DFT points so far, 2 runs (73 atoms): 151 to 235 s each on 8 vCPUs (AMD EPYC).", "r²SCAN+rVV10 points that settle a minimum, and its search for lower states, in the DFT code (73 atoms): 1,969 s on 16 vCPUs (Intel Xeon).", "r²SCAN+rVV10 points that settle a saddle, and its search for lower states, in the DFT code (73 atoms): 1,012 s on 16 vCPUs (Intel Xeon 6975P-C).", "r²SCAN+rVV10 single point of a clean slab, with the search for lower states, in the DFT code (72 atoms): 603 s on 16 vCPUs (AMD EPYC).", "r²SCAN+rVV10 states of a free atom in the DFT code (1 atoms): 249 s on 8 vCPUs (AMD EPYC).", "r²SCAN+rVV10 single points for the adatom's vibrations in the DFT code, 2 runs (73 atoms): 182 to 274 s each on 16 vCPUs (AMD EPYC, Intel Xeon).", "rev-vdW-DF2 relaxation of a clean slab, 2 runs (72 atoms): 22 to 269 s each on 16 vCPUs (AMD EPYC).", "rev-vdW-DF2 single point of a clean slab, with the search for lower states, in the DFT code (72 atoms): 230 s on 16 vCPUs (AMD EPYC).", "rev-vdW-DF2 states of a free atom in the DFT code (1 atoms): 164 s on 8 vCPUs (AMD EPYC).", "rev-vdW-DF2 points that settle a minimum, and its search for lower states, in the DFT code (73 atoms): 831 s on 16 vCPUs (Intel Xeon).", "rev-vdW-DF2 points that settle a saddle, and its search for lower states, in the DFT code (73 atoms): 985 s on 16 vCPUs (Intel Xeon).", "RPBE relaxation of a clean slab, 2 runs (72 atoms): 26 to 219 s each on 16 vCPUs (AMD EPYC).", "RPBE single point of a clean slab, with the search for lower states, in the DFT code (72 atoms): 207 s on 16 vCPUs (AMD EPYC).", "RPBE states of a free atom in the DFT code (1 atoms): 42 s on 8 vCPUs (AMD EPYC).", "RPBE points that settle a minimum, and its search for lower states, in the DFT code (73 atoms): 475 s on 16 vCPUs (Intel Xeon).", "RPBE points that settle a saddle, and its search for lower states, in the DFT code (73 atoms): 303 s on 16 vCPUs (AMD EPYC)."]}